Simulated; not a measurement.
{"formula": "Bi3InS6", "space_group": "Cmc2_1", "property": "surface energy and band edges", "of": {"face": "(1 1 0)", "termination": "S, with Bi at 0.35 Å beneath it as cut"}, "method": {"name": "r²SCAN+rVV10 on a slab, with HSE06 for the band edges that are marked so", "program": "dft", "known_error": "In our tests on ten faces, ionisation energies were on average 0.4 eV off in HSE06 and 0.8 in r²SCAN, and up to 1.1 and 1.7 too low (MgO), and seven faces' affinities 0.3 and 0.4 eV off on average, and up to 0.9 and 1.2; the surface energy is untested."}, "notes": ["The band edges are the crystal's own, and leave out the face's states in the gap.", "The cut breaks 10.2 Bi–S (2.77 to 2.90 Å) bonds per nm², for the two new faces together.", "The slab is bare and stoichiometric. A learned potential (PET-OMat) chose its cut and starting positions, from which r²SCAN+rVV10 relaxed it, with its middle held. A reconstruction may have been missed.", "The remaining notes are on the crystal's structure and ground state.", "Without spin–orbit coupling, the gap in r²SCAN+rVV10 of a compound of Pb, Bi or Po can be far wider than the real one, as it is in PbTe and Bi₂Te₃.", "With spin–orbit coupling a gap in r²SCAN+rVV10 is usually too narrow, so it needn't be nearer the real one than the gap without."], "values": {"surface_energy_J_per_m2": 0.42, "ionisation_energy_eV": 6.16, "electron_affinity_eV": 4.43, "ionisation_energy_hse06_eV": 6.4, "electron_affinity_hse06_eV": 4.28, "gap_at_face_eV": 1.58, "filled_surface_states_above_valence_top_eV": 0.15, "tensile_surface_stress_averaged_over_directions_N_per_m": 0.1, "outer_atoms_move_out_from_slab_middle_A": {"S": 0.13}}, "structure": {"cell": {"a": 11.064, "b": 13.673, "c": 6.662}, "sites": [["Bi", "4a", 0, 0.0997, 0], ["Bi", "8b", 0.1879, 0.3968, 0.0693], ["In", "4a", 0, 0.3024, 0.6058], ["S", "4a", 0, 0.2775, 0.2459], ["S", "4a", 0, 0.4632, 0.7747], ["S", "8b", 0.1617, 0.03, 0.2828], ["S", "8b", 0.1707, 0.2299, 0.7981]], "relaxed_in": "r²SCAN+rVV10", "starting_structure": "a calculated one from the Alexandria database", "slab": {"atoms": 60, "thickness_A": 25.8, "surface_cell": {"a": 6.66, "b": 8.79, "gamma": 90.0}}}, "ground_state": {"method": "r²SCAN+rVV10", "program": "dft", "energy_above_hull_meV_per_atom": 61, "magnetic_order": "none"}, "notes_on_the_results": {"notes": ["The values leave out spin–orbit coupling, which takes the crystal's gap from 1.73 to 1.17 eV, and can move both band edges.", "Another cut of this face gives 0.38 J/m²."]}, "run_times": {"this_property": ["The learned potential PET-OMat, first guess at the structure, which DFT may not use (20 atoms): 7 s on 4 vCPUs (AMD EPYC).", "The learned potential PET-OMat, screening and relaxations of candidate slabs, 3 runs (at most 128 atoms): from 96 s (1 face) to 7.2 min (13 faces) on 16 vCPUs, summing to 10 min.", "r²SCAN+rVV10 relaxation in a fixed cell, 10 runs (cell with vacuum): from 24 s (40 atoms, 6 k-points, 5 steps) to 2.5 min (100 atoms, 3 k-points, 12 steps) on 16 vCPUs, summing to 9.4 min.", "r²SCAN+rVV10 single point, 13 runs (cell with vacuum): from 9 s (40 atoms, 4 k-points) to 91 s (100 atoms, 8 k-points) on 16 vCPUs, summing to 8.0 min.", "r²SCAN+rVV10 single point, 4 runs: from 20 s (20 atoms, 36 k-points) to 37 s (20 atoms, 48 k-points) on 4 vCPUs, summing to 1.9 min.", "r²SCAN+rVV10 single point with band energies, 5 runs (cell with vacuum): from 68 s (60 atoms, 8 k-points, bands at 14 k-points) to 3.5 min (100 atoms, 8 k-points, bands at 14 k-points) on 16 vCPUs, summing to 11 min.", "r²SCAN+rVV10 single point with band energies (20 atoms, 16 k-points, bands at 1 k-point): 14 s on 4 vCPUs (AMD EPYC).", "HSE06 single point with band energies (20 atoms, 16 k-points, bands at 5 k-points): 67 s on 16 vCPUs (AMD EPYC).", "HSE06 single point, 4 runs (cell with vacuum): from 53 s (40 atoms, 4 k-points) to 81 s (60 atoms, 2 k-points) on 16 vCPUs (AMD EPYC), summing to 4.4 min.", "Together these used 12 vCPU-hours.", "These runs were for 5 cuts of its faces together."]}}